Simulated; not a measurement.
{"formula": "GdScO3", "space_group": "Pnma", "property": "the electronic and static permittivities, Born charges and optical vibrations at Γ", "method": {"name": "the dielectric response, starting from the crystal as relaxed in B3LYP", "program": "our DFT code", "run_in": "B3LYP", "as_run": ["Our DFT code calculated the response to a field and the vibrations at Γ by perturbation theory in B3LYP, for the relaxed crystal, in its magnetic order. The force constants come from a coarser k-mesh than usual, on which soft polar vibrations come out too soft."], "by_quantity": ["birefringence: B3LYP, of the electrons alone, at long wavelengths; in size", "refractive index: B3LYP, of the electrons alone, at long wavelengths"], "in_general": "Perturbation theory gives the electronic permittivity and, except in most magnets, the Born charges. Where it can't take the ground state's functional, another stands in. Harmonic vibrations give the ions' part. Against measurements, r²SCAN's electronic permittivity was typically 5% off (HSE06's 2%), at worst 31% high or 66% low, and the top frequency 3%. Across 120 crystals, r²SCAN's static permittivity was typically 4% off below 20, and 21% above. Our DFT code gives the electrons' response and force constants. A repeat uses VASP. Our own scripts take slopes where runs give only forces or Berry phases, impose symmetry and sum rules, find the modes, and apply Gonze and Lee's formulas."}, "notes": ["Our DFT code calculated the response to a field and the vibrations at Γ by perturbation theory in B3LYP, for the relaxed crystal, in its magnetic order. The force constants come from a coarser k-mesh than usual, on which soft polar vibrations come out too soft."], "structure": {"cell": {"a": 5.783, "b": 8.024, "c": 5.523}, "sites": [["Gd", "4c", 0.059, 0.25, 0.4824], ["Sc", "4a", 0, 0, 0], ["O", "4c", 0.4485, 0.25, 0.622], ["O", "8d", 0.1961, 0.5641, 0.6942]], "relaxed_in": "B3LYP", "starting_structure": "a measured one from the Crystallography Open Database"}, "values": {"electronic_permittivity": 4.22, "static_permittivity": 27.6, "refractive_index": 2.053, "birefringence": 0.051, "lowest_optical_vibration_at_Γ_in_cm⁻¹": 83, "highest_vibration_at_Γ_without_the_longitudinal_shift_in_cm⁻¹": 653, "highest_vibration_at_Γ_with_the_longitudinal_shift_in_cm⁻¹": 671}, "notes_on_the_results": {"notes": ["Electronic permittivity ε∞, with the ions held: 4.27 along a, 4.09 along b and 4.29 along c, with a mean of 4.22. Well below the gap and above the vibrations, the mean gives a refractive index of 2.053, and the birefringence is 0.051.", "Born charges in e, as means over directions: Gd +3.88 (principal values +3.55, +3.85 and +4.23), Sc +3.93, O1 −2.61 (principal values −2.95, −2.92 and −1.96), O2 −2.60 (principal values −3.19, −2.48 and −2.13).", "Static permittivity, with the ions free and the cell held: 22.7 along a, 33.5 along b and 26.6 along c, with a mean of 27.6. Of the 23.4 that the ions add to the mean, 6.53 comes from the vibration at 112 cm⁻¹ (kinetic energy 70% O, 20% Gd and 10% Sc), 3.77 from that at 162 cm⁻¹ (54% O, 30% Gd and 16% Sc) and 2.25 from that at 187 cm⁻¹ (44% O, 33% Gd and 23% Sc). The lowest vibration that adds 0.1 or more is at 96 cm⁻¹ (82% Gd and 13% Sc), and adds 0.31. The polar vibrations' mean frequency, weighted by what each adds and taken over inverse squares, is 161 cm⁻¹.", "Optical vibrations at Γ, without the longitudinal shift, run from 83 to 653 cm⁻¹, and number 57. The lowest one's kinetic energy is 78% Gd and 16% O, and the highest one's 100% O. With the field that a long polar wave brings, the highest frequency in any direction is 671 cm⁻¹, and that vibration's kinetic energy is 76% O and 20% Sc."]}, "run_times": {"this_calculation": ["Our DFT code, B3LYP DFPT Γ-point phonons with their ground state (20 atoms, 18 k-points, spin-polarised): 36 min on 32 vCPUs (Intel Xeon).", "Our DFT code, B3LYP single point (20 atoms, 12 k-points, spin-polarised): 58 s on 16 vCPUs (Intel Xeon).", "Our DFT code, B3LYP DFPT permittivity and Born charges with their ground state (20 atoms, 12 k-points, spin-polarised): 6.3 min on 16 vCPUs (AMD EPYC).", "Our DFT code, B3LYP DFPT permittivity and Born charges with their ground state (20 atoms, 54 k-points, spin-polarised): 17 min on 32 vCPUs (AMD EPYC).", "Together these used 30 vCPU-hours."]}}